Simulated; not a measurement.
{"film": "amorphous In–Ga–Zn oxide (In:Ga:Zn = 1:3:2)", "defect": "one H in an oxygen vacancy", "method": "Plane-wave PAW DFT in VASP 6.6.1, with the potentials In_d, Ga_d_GW, Zn, O and H, at 450 eV, in a periodic amorphous cell of about 72 metal atoms, made self-consistent at the one k-point (¼, ¼, ¼). Each run begins with a rough one in PBEsol, which in a charged cell gives a BRMIX warning, as it starts from neutral atoms. Every run is a single point at a structure that r²SCAN relaxed in our DFT code, in a cell that a learned potential had quenched. A defect's structure is a minimum from a search about one site. It needn't be the lowest there, nor its charge the stable one. The cell has one defect for about 100 O, and a uniform background cancels any charge. Its O are matched to the perfect film's by the least movement, which also names any vacant site, and a distance from the defect is from the nearest of that site and its H. r²SCAN and LAK are meta-GGAs, and HSE06 is a screened hybrid. A shift is a core electron's binding energy, as XPS sees it, less its element's mean in the perfect cell. An initial-state shift has no hole, and is that of the depth of r²SCAN's 1s level, for the metals too. A shift with the hole comes from the cost in total energy of taking an electron from one atom's O 1s, In 3d, Ga 2p or Zn 2p shell and out of the cell, while the valence electrons relax, without spin, and the atoms and the other core electrons are held. That cost less the 1s level's depth is set against its mean over eight O, or two atoms of that metal, drawn at random from the perfect cell, and the difference is added to the initial-state shift. A defect's cell is aligned with the perfect one on the levels of the half of the atoms that lie furthest from the defect. The atoms described are any hydroxyl's O, the nearest metal to any H on metal and, where electrons are trapped, the nearby metal or pair of metals whose spheres gain most s electrons in r²SCAN. Beside an H, those must also match the metals that hold the electrons in our DFT code. If that leaves no O or no metal, the most changed one is added, which is that within 4 Å whose 1s level the defect moves most, up or down. In, Ga and Zn count as bonded to O within 2.65, 2.35 and 2.5 Å, and to H within 2.45, 2.2 and 2.25, and H to O within 1.3.", "film's_making": "The film is modelled by 8 cubic, periodic and stoichiometric cells of 168 atoms, with no surface and no hydrogen of their own. A learned potential cooled each from a melt, at 10 K/ps from 1,900 to 700 K, at no pressure. r²SCAN relaxed the cells to zero pressure, though a cube keeps a shear stress of about 1 GPa, and aged them: it put a vacancy (neutral, and +2) or a proton at each O, or a hydride beside each metal atom, relaxed, undid that and relaxed again, and kept any form that was over 0.04 eV lower with no O–O or metal–metal bond. A wider search can still find lower ones. A sputtered or ALD film isn't made so, and its structure may differ.", "known_errors": "An initial-state shift can have the wrong sign beside a defect: in our first 450 or so defects, r²SCAN's hole added 0.4 to 1.0 eV at a hydroxyl, and took 0.3 to 1.0 eV from a metal with trapped electrons, 0.2 ± 0.1 from a hydride's metal and 0.1 ± 0.2 from an O beside a vacancy. Beside a charged defect that was alone, with no free carriers, the shifts would be roughly 0.2 eV higher for each positive charge and lower for each negative one, which can be 100% of them, and that isn't added. The few drawn atoms leave the zero of the shifts with a hole unsure by about 0.04 eV, or 8% of a shift of 0.5 eV. In five defects' cells, a cutoff of 600 eV or four k-points moved r²SCAN's shifts by at most 0.01 eV, or 2% of their mean size. Between gases, such shifts were within about 5% of those of PySCF with all electrons, though each metal had only two or three gases. No larger cell was tried, and no second code has repeated a film.", "lab_check": "Against hydroxyls' measured O 1s shifts in eight crystalline hydroxides and oxyhydroxides, r²SCAN's were 14% (0.16 eV) off on average, mostly too small, which passes our bar of 25%. LAK's and HSE06's were 12% off. In amorphous InGaZnO₄, ZnGa₂O₄ and ZnAl₂O₄, seven separations of O 1s from a metal's line, less the same in that metal's own oxide, were 92% (0.23 eV) off in r²SCAN, which misses that bar, though the sources themselves scatter by 0.1 to 0.3 eV. The shifts of metal–metal bonds in GaSe and InSe had the right sign and were 33% too small, but are too few for a test. No shift at a vacancy or a hydride was checked.", "series": "XPS shifts: single H atoms in oxygen vacancies in amorphous In–Ga–Zn oxide (In:Ga:Zn = 1:3:2)", "cell": {"name": "cell 8, site 146", "atoms_with_no_defect": "In12 Ga36 Zn24 O96", "side_Å": 12.84, "film's_density_g/cm³": 5.48}, "charge": "−1", "hydrogen_is": "H on metal", "metals_about_the_vacant_site_in_the_perfect_film": "In2GaZn", "atoms_within_4_Å_of_the_defect_or_described_below,_by_their_numbers_in_this_cell,_xyz_in_Å": "the vacant site: -0.45 -0.62 -0.39; H 167: 0.00 0.00 0.00; Ga 15: -0.35 1.44 -0.59; In 9: 1.38 -0.82 1.18; In 11: -2.52 -0.59 0.27; Zn 48: -1.58 -2.02 -1.62; O 81: 2.48 -0.06 -0.41; O 109: -0.31 1.07 -2.41; O 110: -2.13 1.61 0.05; O 130: 1.17 0.87 2.30; O 131: -1.65 -1.00 2.15; O 111: 1.21 -2.82 0.43; O 114: 0.26 2.95 0.22; Zn 54: 2.26 -0.96 -1.96; O 102: -1.44 -1.20 -3.37; Ga 38: -1.99 0.57 -3.15; O 156: -0.66 -3.77 -1.72; Ga 27: -0.14 -4.02 0.02; Zn 68: 1.74 2.57 1.50; O 86: -3.52 0.23 -2.18; O 136: 1.49 -2.16 -3.19; Zn 52: -0.14 0.89 3.67; Zn 61: -0.95 -2.87 2.62; O 87: -1.67 -3.93 1.01", "about_this_form": ["A wider search in r²SCAN has since found a lower form at this site and charge.", "In r²SCAN this form's highest filled level lies over the conduction edge or within 0.3 eV of it, so in a larger cell the band may take its electrons.", "Its H is bonded as at charge +1, and metals nearby trap the two further electrons. Except in Ga-rich films with no In, such forms nearly always lie over their site's form at +1 in HSE06, even with the Fermi level at the conduction edge."], "atoms": [{"line": "O 1s of atom 136", "is": "the most changed O within 4 Å", "neighbours_(and_how_many_O_each_metal_has)": "Ga at 1.87 Å (4 O), Zn at 1.89 Å (3 O), In at 2.08 Å (5 O)", "from_the_defect_Å": 3.74, "in_the_perfect_film": "Ga at 1.91 Å (4 O), Zn at 1.97 Å (3 O), Zn at 2.15 Å (4 O), In at 2.16 Å (5 O)", "moved_from_there_Å": 0.23, "initial-state_shift_in_r²SCAN_eV": -0.34, "of_which_the_change_from_the_perfect_film_eV": -0.66, "shift_with_the_hole_eV": {"r²SCAN": -0.39, "LAK": -0.38, "HSE06": -0.38}}, {"line": "Ga 2p of atom 15", "is": "the nearest metal to an H on metal", "neighbours": "O at 1.82, 1.86 and 1.90 Å; H at 1.60 Å; nearest metal In at 2.97 Å", "from_the_defect_Å": 1.6, "in_the_perfect_film": "O at 1.83, 1.87, 1.93 and 1.94 Å; nearest metal In at 3.05 Å", "moved_from_there_Å": 0.16, "initial-state_shift_in_r²SCAN_eV": 0.07, "of_which_the_change_from_the_perfect_film_eV": -0.12, "shift_with_the_hole_eV": {"r²SCAN": -0.23, "LAK": -0.24, "HSE06": -0.23}}, {"line": "In 3d of atom 11", "is": "a metal with a share of the trapped electrons", "neighbours": "O at 2.09, 2.11 and 2.25 Å; nearest metal Zn at 2.56 Å", "from_the_defect_Å": 2.18, "in_the_perfect_film": "O at 2.08, 2.08, 2.20, 2.20, 2.22 and 2.42 Å; nearest metal Ga at 3.05 Å", "moved_from_there_Å": 0.15, "s_electrons_gained_in_r²SCAN": 0.23, "initial-state_shift_in_r²SCAN_eV": -0.36, "of_which_the_change_from_the_perfect_film_eV": -0.05, "shift_with_the_hole_eV": {"r²SCAN": -0.89, "LAK": -0.91, "HSE06": -0.99}}, {"line": "Zn 2p of atom 48", "is": "a metal with a share of the trapped electrons", "neighbours": "O at 1.93, 1.98 and 2.05 Å; nearest metal In at 2.56 Å", "from_the_defect_Å": 2.19, "in_the_perfect_film": "O at 1.94, 1.94, 1.99 and 2.15 Å; nearest metal Ga at 2.98 Å", "moved_from_there_Å": 1.22, "s_electrons_gained_in_r²SCAN": 0.1, "initial-state_shift_in_r²SCAN_eV": 0.15, "of_which_the_change_from_the_perfect_film_eV": 0.01, "shift_with_the_hole_eV": {"r²SCAN": -0.61, "LAK": -0.73, "HSE06": -0.7}}], "other_atoms_within_4_Å": {"columns": "the atom (and its neighbours), its distance from the defect in Å, its initial-state shift in r²SCAN, and the change in that from the perfect film, in eV", "rows": ["In 9 (4 O and 1 H, was 5 O) 2.00 -0.07 0.18", "O 81 (InZn2) 2.51 -0.47 -0.23", "O 109 (InGa2) 2.64 0.24 0.04", "O 110 (In2GaZn) 2.67 -0.18 0.05", "O 130 (InZn2) 2.73 -1.03 -0.04", "O 131 (InGaZn) 2.84 -0.38 -0.04", "O 111 (In2Ga) 2.88 0.07 0.04", "O 114 (InGaZn) 2.97 -0.43 0.12", "Zn 54 (3 O) 3.14 0.64 -0.13", "O 102 (InGaZn) 3.19 -0.52 -0.18", "Ga 38 (5 O) 3.38 -0.21 -0.14", "O 156 (Ga2Zn) 3.43 -0.03 -0.35", "Ga 27 (4 O) 3.44 -0.09 -0.10", "Zn 68 (4 O) 3.44 -0.31 0.10", "O 86 (Ga2Zn, was InGa2Zn) 3.66 -0.42 -0.38", "Zn 52 (4 O) 3.78 -0.40 -0.02", "Zn 61 (5 O) 3.79 0.12 -0.02", "O 87 (GaZn2, was InGaZn2) 3.80 0.02 -0.13"]}, "initial-state_shifts_in_r²SCAN_of_the_cell's_95_O": {"mean_change_from_the_perfect_film_of_the_12_within_4_Å_eV": -0.15, "greatest_eV": {"here": 1.01, "at_the_same_sites_in_the_perfect_film": 1.01}, "number_over_+0.8_eV": {"here": 2, "at_the_same_sites_in_the_perfect_film": 2}}, "rough_addition_to_the_shifts_beside_the_defect_if_it_were_alone,_with_no_background_or_free_carriers,_as_a_point_charge_in_the_film's_calculated_static_permittivity_eV": -0.23, "mean_seconds_for_one_hole_on_16_vCPUs,_with_the_last_two_starting_from_r²SCAN's_orbitals": {"the start in PBEsol": 268, "r²SCAN": 444, "LAK": 396, "HSE06": 2640}, "run_times": ["r²SCAN ground state, with core levels and field gradients, in VASP, 2 runs (168 atoms): 757 to 898 s each on 16 vCPUs (AMD EPYC, Intel Xeon).", "single points with a core hole in r²SCAN, then LAK, then HSE06, in VASP, 4 runs (168 atoms): 2,880 to 4,843 s each on 16 vCPUs (AMD EPYC, Intel Xeon).", "LAK ground state, with core levels and field gradients, in VASP (168 atoms): 808 s on 16 vCPUs (AMD EPYC).", "HSE06 ground state, with core levels and field gradients, in VASP (168 atoms): 3,811 s on 16 vCPUs (AMD EPYC)."]}